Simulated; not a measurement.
{"formula": "Sr5RhCl5", "space_group": "C2/m", "property": "band gap", "method": {"name": "HSE06, without phonons or spin–orbit coupling", "program": "dft", "known_error": "We have no test on such magnets, and in our tests on 44 magnetic insulators of 3d metals HSE06 missed the measured gap by 0.7 eV on average."}, "notes": ["Whether the gap is direct is judged in the zone of the magnetic cell, which is twice as large as the crystal's primitive cell and folds its bands.", "In our tests on eight semiconductors of Ru or Ir, HSE06's gaps were 0.3 eV wider than measured on average, and r²SCAN's were the nearer in six.", "An atomic sphere holds only a third to three quarters of a 4d or 5d ion's spin.", "The remaining notes are on the crystal's structure and ground state.", "r²SCAN+rVV10 can choose the wrong magnetic order, or give one to a crystal that really has none."], "values": {"band_gap_eV": 0.4, "gap_type": "indirect", "least_direct_gap_eV": 0.55, "sizes_of_the_largest_moments_within_atomic_spheres_μB": {"Rh": 0.21}}, "structure": {"cell": {"a": 14.199, "b": 5.921, "c": 8.708, "beta": 105.9}, "sites": [["Sr", "2a", 0, 0, 0], ["Sr", "4i", 0.3502, 0, 0.6856], ["Sr", "4i", 0.3609, 0, 0.1658], ["Rh", "2b", 0, 0.5, 0], ["Cl", "2d", 0, 0.5, 0.5], ["Cl", "4i", 0.1912, 0, 0.8586], ["Cl", "4i", 0.2107, 0, 0.3546]], "relaxed_in": "r²SCAN+rVV10", "starting_structure": "a guess, made by putting other elements into a known structure and scaling its cell"}, "ground_state": {"method": "r²SCAN+rVV10", "program": "dft", "energy_above_hull_meV_per_atom": 82, "band_gap_eV": 0.15, "magnetic_order": "antiferromagnetic"}, "run_times": {"this_property": ["HSE06 single point with band energies, 2 runs (22 atoms, 12 k-points, bands at 7 k-points, spin-polarised): 57 to 76 s each on 32 vCPUs.", "PBEsol+U single point (22 atoms, 4 k-points, spin-polarised): 21 s on 4 vCPUs (Intel Xeon).", "HSE06 single point (22 atoms, 12 k-points, spin-polarised): 34 s on 32 vCPUs (AMD EPYC).", "Together these used 90 vCPU-minutes."]}}